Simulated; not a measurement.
{"formula": "Sr3AcFe2O8", "space_group": "Amm2", "property": "effective masses", "method": {"name": "r²SCAN+U without spin–orbit coupling or phonons, as the bare bands' conductivity masses, averaged over each edge's carriers at 300 K", "program": "The DFT code and BoltzTraP2 26.3.1", "known_error": "We have no test on magnets or on bands as narrow as its electrons', whose masses depend strongly on the functional and the U, and whose real carriers often hop as small polarons."}, "notes": ["A carrier's mass is the harmonic mean over directions.", "The distance to the next band is the least at one k-point, among the states within 0.1 eV of the edge.", "The masses are averaged over magnetic domains.", "The moments are held in their order, which a real crystal may have lost at 300 K. Another order, even of nearly the same energy, can halve or double a heavy mass.", "The magnetic cell is 4 times as large as the crystal's primitive cell. That folds the bands, so the next band can be the same one, brought from another wavevector.", "These masses can depend strongly on the U, and with the same U two codes differed by a quarter in one of our tests. Real carriers in such a crystal may hop as small polarons, which are left out.", "The remaining notes are on the crystal's structure and ground state.", "In our tests on oxides, the gap in r²SCAN with a U missed measured ones by 0.5 eV on average, and was about as often too wide as too narrow.", "r²SCAN+U can choose the wrong magnetic order, or give one to a crystal that really has none."], "caution": "Some of these results are doubtful; see the notes after them.", "values": {"electron_mass_mₑ": 3.7, "electron_masses_by_direction_mₑ": {"along b": 1.6, "along a": 8.8, "along c": 20}, "electron_density_of_states_mass_mₑ": 7.5, "effective_density_of_conduction_states_at_300_K_per_cm3": 5.2e+20, "distance_to_the_next_conduction_band_of_its_spin_eV": 0.02, "hole_mass_mₑ": 1.1, "hole_masses_by_direction_mₑ": {"along b": 0.77, "along a": 0.95, "along c": 2.9}, "hole_density_of_states_mass_mₑ": 4.3, "effective_density_of_valence_states_at_300_K_per_cm3": 2.2e+20, "distance_to_the_next_valence_band_of_its_spin_eV": 0.0}, "structure": {"cell": {"a": 5.484, "b": 5.484, "c": 12.732}, "sites": [["Sr", "2a", 0, 0, 0], ["Sr", "2a", 0, 0, 0.2835], ["Sr", "2b", 0.5, 0, 0.4977], ["Fe", "2a", 0, 0, 0.6352], ["Fe", "2b", 0.5, 0, 0.1382], ["Ac", "2b", 0.5, 0, 0.7845], ["O", "2a", 0, 0, 0.4803], ["O", "2a", 0, 0, 0.8026], ["O", "2b", 0.5, 0, 0.3021], ["O", "2b", 0.5, 0, 0.9783], ["O", "8f", 0.2537, 0.2493, 0.1415]], "relaxed_in": "r²SCAN+U (U = 2.5 eV on Fe)", "starting_structure": "a guess, made by putting other elements into another crystal's structure, and relaxing or resizing it with learned potentials"}, "ground_state": {"method": "r²SCAN+U", "program": "dft", "energy_above_hull_meV_per_atom": 4, "magnetic_order": "antiferromagnetic"}, "notes_on_the_results": {"notes": ["The gap of these bands, 0.42 eV, is well under HSE06's, 0.93, but HSE06 can overstate the gaps of such compounds, so either may be the nearer.", "The real crystal may be a metal, without these band edges.", "The remaining notes are on the crystal's structure and ground state.", "In its magnetic order, a distortion shifts atoms by up to 0.07 Å, which is averaged out in the structure that is given."]}, "run_times": {"this_property": ["r²SCAN+U single point with band energies, 11 runs (56 atoms, 144 k-points, spin-polarised): from 16 min (bands at 26 k-points) to 78 min (bands at 160 k-points) on 16 vCPUs, summing to 8.6 h.", "BoltzTraP2, band interpolation and Boltzmann transport (56 atoms, 12 bands, 701 irreducible k-points): 12 s on 4 vCPUs (Intel Xeon).", "Together these used 137 vCPU-hours."]}}